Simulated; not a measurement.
{"material": "amorphous Cu₆₇Zr₃₃", "family": "amorphous metals", "design": {"base": "Cu", "second": "Zr", "second_percent": 33, "third": null, "third_percent": 0, "fourth": null, "fourth_percent": 0}, "nominal_atomic_percent": {"Cu": 67.0, "Zr": 33.0}, "method": "One cell of this glass, which learned potentials quenched from the melt and DFT then relaxed. One cell's values scatter about the glass's. So fast a quench leaves more disorder than a real glass has, and the composition may really crystallise or unmix. VASP then calculated the cells in r²SCAN at one k-point, without spin. A cell counts as relaxed if no force is over 0.15 eV/Å. For the moduli, our DFT code relaxed the atoms of this cell further, to a tolerance of 0.01 eV/Å, in r²SCAN at one k-point, at VASP's volume and with spin treated as in VASP. No atom moved by more than 0.03 Å. Our DFT code then relaxed the atoms again under each of six strains, at ±1%. A cell gives no moduli if an atom then moves by over 0.15 Å. One k-point is coarse for a metal, so a finer mesh could move the moduli either way. The moduli are Voigt's averages, an upper bound. Neighbours are counted within the mean of their solid-angle shells, and their means are over the atoms. The mean bond length averages each kind of bond's median. The formation energy is from the elements' crystals and molecules, whose runs had their own cutoff and k-meshes, with no correction.", "check_against_measurements": {"summary": "Against measurements on amorphous metals, this method's mean error, and its root-mean-square error in a change, were: density 3% high and 9% (31 cases); Young's modulus 9% low and 17% (58 cases, and 2 with no value). Over amorphous materials of all sorts, they were 1% high and 2% for 50 bond lengths, and 1% high and 13% for 53 coordination numbers. No formation energy or thermal conductivity was compared. Magnetisations were compared almost only for alloys rich in Fe, Co and Ni. The spins start parallel, so a dilute alloy can keep a moment here and really be no ferromagnet, as Co₄₅Y₅₅ did, with 0.12 T. Moduli for which DFT relaxed the atoms under strain, as here, weren't compared with measurements. In those that were, a learned potential proposed how the atoms shift, which relaxes them less fully, and so gives stiffer values. So this record's method is probably further below measured moduli, on average, than that comparison shows.", "properties": {"density": {"bar": "missed, with an error in a change of 9%, against a bar of 5.5% and 80% for predicting no change", "least_change_taken_as_resolved": "10%"}, "Young's modulus": {"bar": "unchecked", "least_change_taken_as_resolved": "22%"}}}, "atoms_in_the_cell": {"Cu": 68, "Zr": 33}, "density_g_per_cm3": 7.846, "youngs_modulus_gpa": 75.107, "mean_coordination": 11.96, "mean_bond_length_angstrom": 2.778, "formation_energy_ev_per_atom": -0.065, "bulk_modulus_gpa": 130.54, "shear_modulus_gpa": 26.745, "failures": [], "structure_from_the_learned_potential": {"cubic_cell_side_angstrom": 11.563, "positions_angstrom": {"Cu": [[0.75, 0.044, 2.652], [4.288, 4.673, 5.921], [2.829, 0.909, 4.237], [4.734, 7.87, 11.169], [4.164, 4.169, 3.54], [9.037, 6.53, 6.832], [2.298, 3.263, 5.206], [7.185, 1.037, 1.335], [8.331, 10.414, 1.255], [4.922, 1.712, 9.047], [7.041, 9.732, 5.485], [1.257, 5.675, 9.092], [7.99, 5.102, 10.904], [10.009, 6.267, 0.386], [0.492, 1.592, 4.848], [1.816, 1.046, 0.308], [5.924, 10.009, 0.32], [6.281, 8.802, 9.508], [8.239, 11.139, 3.776], [7.168, 2.411, 7.01], [3.121, 8.354, 5.894], [3.758, 6.532, 4.348], [5.431, 5.845, 0.596], [1.084, 5.036, 0.663], [1.295, 9.17, 2.097], [3.643, 5.237, 8.473], [7.987, 7.463, 4.888], [7.43, 8.826, 3.017], [8.271, 9.771, 10.376], [2.242, 0.942, 6.527], [4.636, 0.13, 7.352], [3.435, 9.199, 3.366], [5.248, 8.281, 1.993], [10.652, 11.28, 4.515], [3.198, 5.952, 10.793], [5.13, 9.327, 7.207], [8.846, 2.964, 0.611], [1.552, 7.67, 4.104], [0.008, 4.229, 5.125], [8.112, 5.022, 1.714], [4.88, 3.973, 10.431], [4.187, 10.641, 5.295], [1.608, 5.22, 3.506], [9.506, 2.153, 8.377], [0.087, 1.64, 9.839], [3.588, 4.17, 1.09], [9.13, 6.936, 2.669], [4.844, 6.874, 6.775], [9.354, 3.84, 6.368], [11.409, 2.459, 0.564], [9.976, 2.801, 4.25], [10.499, 9.571, 9.471], [2.612, 10.192, 7.404], [6.682, 0.175, 10.532], [7.135, 7.98, 7.278], [0.111, 6.978, 2.123], [5.476, 3.811, 7.988], [4.657, 1.898, 2.772], [4.64, 10.586, 9.563], [5.403, 8.293, 4.634], [3.127, 3.007, 7.667], [1.41, 9.779, 9.535], [8.508, 4.69, 8.443], [3.091, 11.489, 2.18], [6.545, 0.415, 5.519], [9.952, 8.67, 0.263], [10.984, 5.425, 7.533], [8.723, 5.07, 4.261]], "Zr": [[6.243, 6.025, 3.251], [2.244, 3.436, 10.365], [7.453, 7.647, 0.455], [9.878, 1.09, 2.291], [1.843, 2.651, 2.497], [0.45, 2.874, 7.443], [9.108, 1.038, 5.984], [10.545, 4.205, 10.266], [3.132, 9.811, 0.24], [6.876, 5.175, 6.215], [9.548, 9.364, 6.241], [0.457, 8.126, 7.56], [7.33, 11.02, 8.077], [6.171, 3.418, 1.141], [10.213, 9.314, 2.896], [10.813, 6.78, 4.919], [7.25, 2.719, 9.752], [0.027, 10.772, 0.135], [6.142, 6.172, 9.278], [2.472, 0.61, 9.176], [2.954, 6.841, 1.783], [7.319, 2.691, 3.856], [3.367, 7.997, 8.846], [1.991, 5.801, 6.357], [9.272, 0.696, 10.69], [9.228, 7.277, 9.3], [4.448, 1.146, 0.103], [5.656, 10.938, 2.976], [1.366, 10.215, 4.974], [4.731, 2.153, 5.614], [10.633, 4.465, 2.315], [0.745, 7.568, 10.968], [11.276, 11.363, 7.769]]}}, "structure_relaxed_by_dft": {"cubic_cell_side_angstrom": 11.577, "positions_angstrom": {"Cu": [[0.737, 0.094, 2.642], [4.296, 4.686, 5.953], [2.872, 0.974, 4.197], [4.793, 7.843, 11.152], [4.151, 4.161, 3.535], [9.067, 6.596, 6.837], [2.328, 3.271, 5.231], [7.194, 0.998, 1.433], [8.347, 10.444, 1.27], [4.83, 1.759, 9.225], [6.996, 9.746, 5.49], [1.284, 5.668, 9.148], [8.032, 5.097, 10.903], [10.001, 6.315, 0.355], [0.492, 1.574, 4.874], [1.755, 1.04, 0.346], [5.956, 10.034, 0.323], [6.313, 8.769, 9.473], [8.232, 11.152, 3.782], [7.283, 2.468, 6.959], [3.117, 8.348, 5.908], [3.736, 6.495, 4.37], [5.457, 5.795, 0.543], [1.098, 5.024, 0.641], [1.345, 9.159, 2.131], [3.639, 5.213, 8.474], [7.989, 7.462, 4.866], [7.418, 8.837, 3.008], [8.208, 9.848, 10.453], [2.307, 0.93, 6.514], [4.674, 0.199, 7.432], [3.475, 9.118, 3.428], [5.249, 8.304, 1.973], [10.688, 11.235, 4.509], [3.199, 5.961, 10.802], [5.13, 9.392, 7.233], [8.862, 2.958, 0.617], [1.505, 7.686, 4.178], [0.072, 4.203, 5.165], [8.078, 5.037, 1.691], [4.859, 3.962, 10.409], [4.2, 10.684, 5.345], [1.602, 5.237, 3.555], [9.551, 2.139, 8.35], [0.095, 1.65, 9.819], [3.611, 4.147, 1.069], [9.121, 6.944, 2.655], [4.832, 6.889, 6.831], [9.435, 3.903, 6.388], [11.397, 2.476, 0.541], [10.001, 2.908, 4.25], [10.415, 9.72, 9.454], [2.612, 10.199, 7.397], [6.701, 0.304, 10.608], [7.107, 7.975, 7.248], [0.114, 6.982, 2.161], [5.469, 3.742, 7.962], [4.695, 1.902, 2.77], [4.742, 10.629, 9.617], [5.414, 8.229, 4.684], [3.16, 2.954, 7.697], [1.335, 9.705, 9.533], [8.529, 4.754, 8.437], [3.068, 11.342, 2.221], [6.59, 0.427, 5.56], [9.91, 8.73, 0.258], [11.016, 5.464, 7.604], [8.656, 5.059, 4.219]], "Zr": [[6.198, 6.004, 3.254], [2.228, 3.385, 10.388], [7.443, 7.633, 0.427], [9.882, 1.113, 2.332], [1.816, 2.705, 2.488], [0.498, 2.86, 7.476], [9.192, 1.086, 5.915], [10.548, 4.244, 10.242], [3.14, 9.714, 0.204], [6.877, 5.217, 6.221], [9.513, 9.393, 6.217], [0.432, 8.197, 7.434], [7.421, 11.104, 8.109], [6.2, 3.352, 1.044], [10.23, 9.3, 2.895], [10.786, 6.683, 4.895], [7.29, 2.757, 9.682], [0.058, 10.721, 0.173], [6.134, 6.113, 9.294], [2.437, 0.511, 9.227], [2.974, 6.8, 1.813], [7.331, 2.681, 3.82], [3.333, 8.003, 8.841], [1.971, 5.841, 6.44], [9.331, 0.742, 10.67], [9.158, 7.426, 9.273], [4.352, 1.053, 0.183], [5.641, 10.935, 3.02], [1.436, 10.301, 4.905], [4.772, 2.162, 5.619], [10.633, 4.501, 2.27], [0.694, 7.584, 11.023], [11.367, 11.335, 7.648]]}}, "run_times": ["tight r²SCAN relaxation in our DFT code, 6 runs (99 to 101 atoms): 35 to 135 s each on 16 vCPUs (AMD EPYC, Intel Xeon).", "r²SCAN relaxations in our DFT code at a strain of each sign, 27 runs (99 to 101 atoms): 61 to 181 s each on 16 vCPUs (AMD EPYC, Intel Xeon)."]}